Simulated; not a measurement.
{"formula": "Zr2Ti3Cu2", "space_group": "R3m", "property": "electric field gradients and quadrupole couplings", "method": {"name": "r²SCAN", "program": "dft", "known_error": "In our tests on 74 crystals, none a known magnet or with a U, 83 quadrupole couplings lay typically 10% from the measured ones, but small ones can be far off, and in four salts with nearly degenerate d orbitals Fe's Mössbauer splittings were mostly 1.6 to 3 times too large."}, "notes": ["The gradients are for atoms at rest. Vzz is the tensor's principal value of largest size. A coupling is the size of eQVzz/h, for the isotope's tabulated quadrupole moment Q (Stone, IAEA, INDC(NDS)-0833, 2021). A site's number counts its element's sites in the structure's order.", "The gradients are those of the magnetic state, whose order, uneven filling of the orbitals or slight distortion can give a site a gradient or an asymmetry that the structure's symmetry forbids. Where it makes a site's atoms differ, the largest is given. An NQR line leaves out the hyperfine field of that order, which would split it.", "The remaining notes are on the crystal's structure and ground state.", "r²SCAN can give a metal moments that are too large, or that the real one lacks, and can choose the wrong order."], "structure": {"cell": {"a": 4.593, "c": 19.922}, "sites": [["Zr", "3a", 0, 0, 0], ["Zr", "3a", 0, 0, 0.4332], ["Ti", "3a", 0, 0, 0.169], ["Ti", "3a", 0, 0, 0.5795], ["Ti", "3a", 0, 0, 0.8503], ["Cu", "3a", 0, 0, 0.2931], ["Cu", "3a", 0, 0, 0.7191]], "relaxed_in": "r²SCAN", "starting_structure": "a calculated one from the Open Quantum Materials Database"}, "values": {"sites": {"Zr1": {"Vzz_1e21_V_per_m2": 2.95, "asymmetry": 0.0, "isotope": "91Zr", "quadrupole_coupling_size_MHz": 12.5, "highest_NQR_line_MHz": 3.76}, "Zr2": {"Vzz_1e21_V_per_m2": -4.17, "asymmetry": 0.0, "isotope": "91Zr", "quadrupole_coupling_size_MHz": 17.8, "highest_NQR_line_MHz": 5.33}, "Ti1": {"Vzz_1e21_V_per_m2": -1.32, "asymmetry": 0.0, "isotope": "49Ti", "quadrupole_coupling_size_MHz": 7.87, "highest_NQR_line_MHz": 1.69}, "Ti2": {"Vzz_1e21_V_per_m2": 0.26, "asymmetry": 0.0, "isotope": "49Ti", "quadrupole_coupling_size_MHz": 1.56, "highest_NQR_line_MHz": 0.334}, "Ti3": {"Vzz_1e21_V_per_m2": -1.16, "asymmetry": 0.0, "isotope": "49Ti", "quadrupole_coupling_size_MHz": 6.91, "highest_NQR_line_MHz": 1.48}, "Cu1": {"Vzz_1e21_V_per_m2": 1.25, "asymmetry": 0.0, "Vzz_axis": "along c (towards a neighbouring Ti)", "isotope": "63Cu", "quadrupole_coupling_size_MHz": 6.63, "highest_NQR_line_MHz": 3.32}, "Cu2": {"Vzz_1e21_V_per_m2": -1.66, "asymmetry": 0.0, "Vzz_axis": "along c (towards a neighbouring Ti)", "isotope": "63Cu", "quadrupole_coupling_size_MHz": 8.85, "highest_NQR_line_MHz": 4.43}}}, "ground_state": {"method": "r²SCAN", "program": "dft", "energy_above_hull_meV_per_atom": 75, "magnetic_order": "antiferromagnetic"}, "notes_on_the_results": {"notes": ["By Löwdin's projections, Cu1's d orbitals hold 9.64 electrons, and dxy + dx²−y² − (dxz + dyz)/2 − dz² is +0.02, with z along the axis of Vzz; Cu2's d orbitals hold 9.65 electrons, and dxy + dx²−y² − (dxz + dyz)/2 − dz² is +0.01, with z along the axis of Vzz. These counts move charge from anions to cations, so they compare only between sites with like neighbours, and to about 0.03 electron. A positive imbalance makes Vzz more positive, but uneven p orbitals, which aren't counted, often outweigh it.", "At Zr1, Zr2, Ti1, Ti2 and Ti3, a coarser mesh of k-points may change the gradient by up to a quarter, or by 0.04 × 10²¹ V/m² where it is small."]}, "run_times": {"this_property": ["r²SCAN single point with electric field gradients, 2 runs (14 atoms, spin-polarised): 43 s (432 k-points) and 80 s (784 k-points) on 16 vCPUs (AMD EPYC).", "r²SCAN single point (14 atoms, 432 k-points, spin-polarised): 56 s on 16 vCPUs (AMD EPYC).", "Together these used 48 vCPU-minutes."]}}